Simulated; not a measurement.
{"formula": "RbCdZrF7", "space_group": "Cmcm", "property": "large polarons", "method": {"name": "r²SCAN, by Fröhlich's model and Feynman's solution of it, from the band masses, the Born charges and the vibrations at Γ", "program": "dft", "known_error": "In our tests on six simple semiconductors and halides, the electrons' coupling lay within 20% of the value that follows from measurements in five (listed by Devreese, arXiv:cond-mat/0004497) and was half of it in CuCl (whose measured phonon we took from memory), and holes, edges of d or f bands and compounds of Pb, Bi or Po weren't tested."}, "notes": ["The remaining notes are on the crystal's structure and ground state.", "The gap of a halide in r²SCAN is typically 25 to 35% too narrow, by our tests."], "values": {"electron_frohlich_coupling": null, "electron_polaron_binding_meV": null, "electron_polaron_mass_m_e": null, "hole_frohlich_coupling": null, "hole_polaron_binding_meV": null, "hole_polaron_mass_m_e": null, "mean_longitudinal_polar_phonon_meV": null}, "structure": {"cell": {"a": 6.825, "b": 11.088, "c": 8.524}, "sites": [["Rb", "4a", 0, 0, 0], ["Cd", "4c", 0, 0.3082, 0.25], ["Zr", "4c", 0, 0.6939, 0.25], ["F", "4c", 0, 0.51, 0.25], ["F", "8f", 0, 0.2948, 0.5132], ["F", "8g", 0.1775, 0.8498, 0.25], ["F", "8g", 0.2047, 0.1419, 0.25]], "relaxed_in": "r²SCAN", "starting_structure": "a calculated one from the Materials Project"}, "ground_state": {"method": "r²SCAN", "program": "dft", "energy_above_hull_meV_per_atom": 2, "magnetic_order": "none"}, "notes_on_the_results": {"notes": ["A vibration at Γ is imaginary, at 43i cm⁻¹, so the crystal would distort. That vibration's kinetic energy is 99% F. The model can't be solved with that vibration. ε∞, which doesn't depend on the vibrations, is 2.25."]}, "run_times": {"this_property": ["r²SCAN DFPT Γ-point phonons, permittivity and Born charges with their ground state (20 atoms, 36 k-points, further k-points of its own for the field's response): 31 s on 16 vCPUs (AMD EPYC).", "r²SCAN single point with band energies (20 atoms, 36 k-points, bands at 56 k-points): 7 s on 16 vCPUs (AMD EPYC).", "Together these used 10 vCPU-minutes."]}}